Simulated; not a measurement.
{"formula": "Zn2SeS", "space_group": "P3m1", "property": "refractive index and optical absorption", "method": {"name": "r²SCAN by independent particles, moved to HSE06's gap, without excitons, local fields, phonons or spin–orbit coupling", "program": "dft", "known_error": "In our tests on 54 crystals with direct gaps over 1.2 eV, it missed the refractive index measured below the gap by 3% on average, while Abbe numbers were about a quarter too high, and absorption near the edge was often only half the measured."}, "notes": ["The onsets share the error of HSE06's gap. In our tests on 150 semiconductors to which it gave 1 to 4 eV, HSE06 missed the measured gap by 0.3 eV on average, and was up to about 1 eV too narrow in ionic ones.", "The remaining notes are on the crystal's structure and ground state.", "The gap in r²SCAN is typically 20 to 30% too narrow, by our tests."], "caution": "Some of these results are doubtful; see the notes after them.", "values": {"refractive_index_at_long_wavelengths": 2.37, "electronic_permittivity": 5.6, "refractive_index_at_589_nm": 2.49, "refractive_index_at_589_nm_by_polarisation": {"across c": 2.48, "along c": 2.5}, "birefringence_at_long_wavelengths": 0.02, "birefringence_at_589_nm": 0.021, "abbe_number": null, "onset_of_direct_absorption_at_1_per_μm_eV": 2.74, "onset_above_band_gap_eV": 0.08, "onset_of_direct_absorption_at_10_per_μm_eV": 4.19, "direct_absorption_at_589_nm_per_μm": 0, "efficiency_of_an_ideal_solar_cell_0.5_μm_thick_by_direct_absorption_percent": 7.6}, "structure": {"cell": {"a": 3.903, "c": 6.411}, "sites": [["Zn", "1a", 0, 0, 0], ["Zn", "1b", "1/3", "2/3", 0.4775], ["Se", "1a", 0, 0, 0.6166], ["S", "1b", "1/3", "2/3", 0.1136]], "relaxed_in": "r²SCAN", "starting_structure": "a calculated one from the Open Quantum Materials Database"}, "ground_state": {"method": "r²SCAN", "program": "dft", "energy_above_hull_meV_per_atom": 16, "magnetic_order": "none"}, "notes_on_the_results": {"notes": ["Every transition is moved up by 0.58 eV, which makes the least direct gap 2.66 eV, as in HSE06. That is also its band gap.", "The transition across r²SCAN's least direct gap, at Γ, is allowed: its Kane energy 2|p|²/m is 4.76 eV, as a mean over polarisations (7.1 across c and 0.00 along c). That is summed over the 2 transitions within about 0.03 eV of the lowest.", "Some polarisation reaches 1 per μm at 2.70 eV, and at 2.96 eV all of them do, a spread of 0.26 eV. By axis, it is first reached at 2.70 eV across c and 2.96 eV along c.", "Up to 10 eV, the mean ε₂, smoothed, has peaks of 10 at 6.2 eV and 10 at 7.5 eV.", "The mean index rises by 0.1103 from 656 to 486 nm, for an Abbe number of 13.5, which doesn't count, since the crystal absorbs at or near those wavelengths.", "Sunlight (AM1.5G) offers 4.4 mA/cm² above the band gap of 2.66 eV, of which a film 500 nm thick on a mirror, with no reflection at its front, absorbs 3.5. With only the radiative loss of a perfect absorber with that gap, a film's efficiency would be 7.6%.", "Spin–orbit coupling, which is left out, narrows the least direct gap by 0.12 eV, and may move the onsets by as much.", "The remaining notes are on the crystal's structure and ground state.", "Another structure of this formula, one from the Materials Project in space group P-4m2, lies 6 meV per atom below the crystal."]}, "run_times": {"this_property": ["HSE06 single point (4 atoms, 144 k-points): 8 s on 16 vCPUs (AMD EPYC).", "r²SCAN single point with independent-particle optics, 2 runs (4 atoms, 240 k-points): 6 s (1 k-point for the optics, 8 empty bands) and 35 s (17 empty bands) on 4 vCPUs (AMD EPYC).", "Together these used 4.9 vCPU-minutes."]}}